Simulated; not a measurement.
{"formula": "Rb4AgZn3F12", "space_group": "Im-3m", "property": "orbital make-up of the electronic states", "method": {"name": "r²SCAN, with Löwdin's projections of the states", "program": "our DFT code", "known_error": "In our tests on 61 crystals, our DFT code and VASP agreed within 0.05 eV on a centre and 1 point on a share nine times in ten, but another choice of orbitals often changes a share by 10 to 60% of itself, and typically moves a centre by 0.1 eV, or by 0.3 for an early metal's d and 0.7 for a metal's p."}, "notes": ["Our DFT code projects the states on free atoms' orbitals, made orthogonal by Löwdin's method, and our own script averages over energy, so counts and shares are approximate.", "A shell's centre is the mean energy of the middle 80% of its filled states, over all its element's atoms, and its marks are the means around their 10% and 90% points. Its count includes its share of the bonds, so a formally empty shell has one too.", "What a shell has below the lowest energy that is counted, as in the 2s bands of N, O and F, is left out, so its count can be short.", "In our tests against measurement (in arXiv:1505.05245 and arXiv:2007.11150), r²SCAN put the d states of Zn and Cd 1.6 to 3.2 eV too high.", "Energies are from the Fermi level, and states are counted down to −12 eV, or −17 for Rb 4p and Zn 3d. A shell may have gaps between its marks, so its centre is a mean and needn't be a level. Weight in a distant band can pull a mark far out, and the centre too.", "Densities of states are of both spins, and are converged to about 5%, except beside narrow peaks and in dips. Those at the Fermi level are averaged over about 0.1 eV, so beside a steep edge they take in its tail.", "The empty d shell of Rb isn't projected on, though those of Ca, Sr and Ba are. So the other atoms' figures take in part of that weight, and can read up to about a fifth higher than they would beside one of those three.", "The rest of the states lies in shells that aren't named, such as most elements' outer s, or in no orbital, as between the atoms. Most metals' empty p shells aren't projected on, so their neighbours' counts and shares take in part of that weight.", "These states are calculated without spin–orbit coupling, which would split Rb 4p.", "The remaining notes are on the crystal's structure and ground state.", "Without a U, r²SCAN can turn an insulating oxide or halide with moments into a metal.", "r²SCAN can give a metal moments that are too large, or that the real one lacks, and can choose the wrong order."], "caution": "The crystal's structure or ground state is in some doubt; see the notes after the results.", "values": {"filled_shells": {"Rb 4p": {"electrons_per_atom": 6.0, "centre_eV": -8.52, "lower_mark_eV": -8.7, "upper_mark_eV": -8.0}, "Ag 4d": {"electrons_per_atom": 9.4, "centre_eV": -2.52, "lower_mark_eV": -4.9, "upper_mark_eV": -0.7}, "Zn 3d": {"electrons_per_atom": 9.9, "centre_eV": -4.25, "lower_mark_eV": -5.6, "upper_mark_eV": -2.2}, "F 2p": {"electrons_per_atom": 5.8, "centre_eV": -3.21, "lower_mark_eV": -5.5, "upper_mark_eV": -1.9}}, "states_at_the_fermi_level_per_eV_per_atom": 0.24, "mean_states_per_eV_per_atom_in_ranges_from_the_fermi_level": {"−1.5 to 0 eV": 0.17, "−0.3 to 0 eV": 0.17, "0 to 0.3 eV": 0.16, "0 to 1.5 eV": 0.033}, "shares_at_the_fermi_level_percent": {"Ag 4d": 53, "F 2p": 37, "Zn 3d": 6, "the rest": 3}, "states_at_the_fermi_level_per_eV_per_atom_of_its_element": {"Ag 4d": 2.52, "Zn 3d": 0.1, "F 2p": 0.15}}, "structure": {"cell": {"a": 8.35}, "sites": [["Rb", "8c", 0.25, 0.25, 0.25], ["Ag", "2a", 0, 0, 0], ["Zn", "6b", 0, 0.5, 0.5], ["F", "12d", 0.25, 0, 0.5], ["F", "12e", 0.2659, 0, 0]], "relaxed_in": "r²SCAN", "starting_structure": "a calculated one from the Alexandria database"}, "ground_state": {"method": "r²SCAN", "program": "our DFT code", "energy_above_hull_meV_per_atom": 19, "magnetic_order": "ferromagnetic", "kind_of_order_is_decided_in_this_method": false}, "notes_on_the_results": {"notes": ["Within 1.5 eV of the Fermi level the density of states, per eV and atom and averaged over about 0.1 eV, is highest (0.41) at the lower end of that range. Within 1.5 eV of the Fermi level it is lowest (0.000) at the upper end of that range.", "The remaining notes are on the crystal's structure and ground state.", "The magnetic order is undecided, since the lowest states are too close to rank with confidence.", "The Ag ions lie on a symmetry axis and, by a rough count from the net moment, may have their d level partly filled. Uniform strains that split it led to no clearly lower state, but no run started from a Jahn–Teller distortion that alternates from ion to ion. So r²SCAN could have missed a gap that needs such a distortion, or an order of the orbitals or charges.", "The ground state's Fermi level lies about 0.3 eV below a gap of about 3.6 eV, with 1 hole between them for every 20 atoms. A functional without exact exchange, or a high symmetry, can spread out a carrier that the real crystal traps."]}, "run_times": {"this_property": ["Our DFT code, r²SCAN single point with density of states (20 atoms, 6×6×6 k-mesh, 11×11×11 k-mesh for the density of states, spin-polarised): 29 s on 16 vCPUs (AMD EPYC)."]}}